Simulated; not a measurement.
{"formula": "Hg2OI", "space_group": "C2/c", "property": "large polarons", "method": {"name": "r²SCAN+rVV10, by Fröhlich's model and Feynman's solution of it, from the band masses, the Born charges and the vibrations at Γ, with the response to a field in r²SCAN", "program": "dft", "known_error": "In our tests on six simple semiconductors and halides, the electrons' coupling lay within 20% of the value that follows from measurements in five (listed by Devreese, arXiv:cond-mat/0004497) and was half of it in CuCl (whose measured phonon we took from memory), and holes, edges of d or f bands and compounds of Pb, Bi or Po weren't tested."}, "notes": ["Spin–orbit coupling is left out. Where an edge is made of the levels of Hg or I, other than s levels, it can change that carrier's mass severalfold, and the other values change with the mass.", "Masses are in electron masses, at the polar phonons' energy from each band edge, and α is the Fröhlich coupling. The model leaves out short-range forces, which can trap a carrier whatever its α.", "Here k is in the reciprocal vectors of the cell that is given.", "The remaining notes are on the crystal's structure and ground state.", "The gap in r²SCAN+rVV10 is typically 20 to 30% too narrow, by our tests."], "caution": "Some of these results are doubtful; see the notes after them.", "structure": {"cell": {"a": 17.798, "b": 6.985, "c": 6.619, "beta": 101.97}, "sites": [["Hg", "8f", 0.0735, 0.161, 0.2772], ["Hg", "8f", 0.2477, 0.0978, 0.7251], ["O", "8f", 0.1966, 0.1453, 0.3359], ["I", "8f", 0.1115, 0.3293, 0.8157]], "relaxed_in": "r²SCAN+rVV10", "starting_structure": "a measured one from the Crystallography Open Database"}, "values": {"electron_frohlich_coupling": null, "electron_polaron_binding_meV": null, "electron_polaron_mass_m_e": null, "hole_frohlich_coupling": null, "hole_polaron_binding_meV": null, "hole_polaron_mass_m_e": null, "mean_longitudinal_polar_phonon_meV": null}, "ground_state": {"method": "r²SCAN+rVV10", "program": "dft", "energy_above_hull_meV_per_atom": 0, "magnetic_order": "none"}, "notes_on_the_results": {"notes": ["A polar vibration is so soft that the coupling depends on small errors in the forces. The lowest polar one lies at 32 cm⁻¹, and its kinetic energy is 92% Hg. Adding (2.5 meV)² to the square of each vibration's energy changes the coupling by more than our limit of 8%.", "ε∞ is 7.08 and ε₀ is 16.1, and 1/ε∞ − 1/ε₀, as a mean over directions, is 0.0806. The longitudinal polar modes that screen most lie between 7 and 65 meV. One mean stands for them only roughly. Of all this, only ε∞ counts as a value.", "Electrons, at the zone-boundary point k = (1, 0, 0): the conductivity mass is 0.73, and α uses ⟨√m⟩² = 0.77. Summed over the polar modes, α is 2.16, and with a mean phonon of 16 meV the length √(ħ/2mω) is 17.4 Å. The polaron is bound by 36.4 meV, and its mass is 1.2. With the band's anisotropy, the coupling is taken to add to the polaron's mass as α = 2.43 would in a round band. None of these numbers for the electrons counts as a value, since they rest on that soft vibration.", "Holes, at a point near k = (0.63, 0.34, −0.06): the conductivity mass is 0.80, and α uses ⟨√m⟩² = 0.85. Summed over the polar modes, α is 2.44, and with a mean phonon of 16 meV the length √(ħ/2mω) is 16.8 Å. The polaron is bound by 40.0 meV, and its mass is 1.3. By direction and band, the masses run from about 0.58 to 1.8 or more, so one mass stands for them only roughly. Another valley at a point near k = (0.9, 0, −0.37), 0.14 eV further from the gap, is left out. None of these numbers for the holes counts as a value, since they rest on that soft vibration.", "With so narrow a calculated gap, ε∞ and a light band's mass can be far off, and the polarons' values with them.", "The remaining notes are on the crystal's structure and ground state.", "An estimate puts this formula's other structure higher. It rests on a stored DFT result in the DFT code's r²SCAN+D4, shifted by a fit to the scale of the DFT code's r²SCAN+rVV10. Only the shift depends on a structure that a learned potential relaxed."]}, "run_times": {"this_property": ["r²SCAN+rVV10 finite-difference Γ-point phonons with their ground state (16 atoms, 60 k-points): 5.4 min on 16 vCPUs (Intel Xeon).", "r²SCAN DFPT permittivity and Born charges with their ground state (16 atoms, 60 k-points, further k-points of its own for the field's response): 1.9 min on 16 vCPUs (Intel Xeon).", "r²SCAN+rVV10 single point with band energies, 2 runs (16 atoms, 24 k-points): 33 s (bands at 105 k-points) and 1.7 min (bands at 393 k-points) on 16 vCPUs (Intel Xeon).", "r²SCAN+rVV10 single point with band energies, 4 runs (16 atoms, 24 k-points): from 15 s (bands at 1 k-point) to 22 s (bands at 11 k-points) on 4 vCPUs (Intel Xeon), summing to 77 s.", "Together these used 2.6 vCPU-hours."]}}